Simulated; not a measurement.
{"formula": "CaCd3O4", "space_group": "Cmmm", "property": "refractive index and optical absorption", "method": {"name": "r²SCAN by independent particles, moved to HSE06's gap, without excitons, local fields, phonons or spin–orbit coupling", "program": "dft", "known_error": "In our tests on 54 crystals with direct gaps over 1.2 eV, it missed the refractive index measured below the gap by 3% on average, while Abbe numbers were about a quarter too high, and absorption near the edge was often only half the measured."}, "notes": ["The onsets share the error of HSE06's gap. In our tests on 31 oxides and halides of Zn, Cd, Ga, In, Ge, Sn or Sb, HSE06's gap was nearly always narrower than the measured one, by 0.55 eV on average.", "The remaining notes are on the crystal's structure and ground state.", "The gap of an oxide of Zn, Cd, In or tetravalent Sn in r²SCAN is often half the real one."], "caution": "Some of these results are doubtful; see the notes after them.", "values": {"refractive_index_at_long_wavelengths": 2.14, "electronic_permittivity": 4.58, "refractive_index_at_589_nm": 2.25, "birefringence_at_long_wavelengths": 0.006, "birefringence_at_589_nm": 0.006, "abbe_number": null, "onset_of_direct_absorption_at_1_per_μm_eV": 2.62, "onset_above_band_gap_eV": 1.03, "onset_of_direct_absorption_at_10_per_μm_eV": 3.44, "direct_absorption_at_589_nm_per_μm": 0.0054, "efficiency_of_an_ideal_solar_cell_0.5_μm_thick_by_direct_absorption_percent": 5.7}, "structure": {"cell": {"a": 6.651, "b": 9.436, "c": 3.358}, "sites": [["Ca", "2a", 0, 0, 0], ["Cd", "2b", 0.5, 0, 0], ["Cd", "4f", 0.25, 0.25, 0.5], ["O", "4h", 0.2487, 0, 0.5], ["O", "4i", 0, 0.2508, 0]], "relaxed_in": "r²SCAN", "starting_structure": "a calculated one from the Materials Project"}, "ground_state": {"method": "r²SCAN", "program": "dft", "energy_above_hull_meV_per_atom": 3, "magnetic_order": "none"}, "notes_on_the_results": {"notes": ["Every transition is moved up by 0.80 eV, which makes the least direct gap 1.59 eV, as in HSE06. That is also its band gap.", "The transition across r²SCAN's least direct gap, at Γ, is forbidden or nearly so: its Kane energy 2|p|²/m is under 0.01 eV. The first transition at that point whose mean Kane energy is 1 eV or more lies 1.15 eV higher.", "Direct absorption that is under 1 per μm, but can still matter in a thick piece, begins at the least direct gap of 1.59 eV.", "The polarisations' onsets lie close together: their spread, from where one reaches 1 per μm to where all do, is 0.06 eV.", "Up to 9 eV, the mean ε₂, smoothed by 0.1 eV, has peaks of 3.5 at 6.4 eV and 4.4 at 7.7 eV.", "Light of 589 nm lies above the direct gap, so the index there is the real part of a complex one, which we haven't tested and which can change fast with the wavelength. The mean index rises by 0.1504 from 656 to 486 nm, for an Abbe number of 8.3, which doesn't count, since the crystal absorbs at or near those wavelengths.", "Sunlight (AM1.5G) offers 25.8 mA/cm² above the band gap of 1.59 eV, of which a film 500 nm thick on a mirror, with no reflection at its front, absorbs 5.0. With only the radiative loss of a perfect absorber with that gap, a film's efficiency would be 5.7%. That is as uncertain as the absorption near the edge.", "The shift exceeds the gap that it corrects, so the strength of the absorption near the edge is uncertain."]}, "run_times": {"this_property": ["HSE06 single point (8 atoms, 128 k-points): 7 s on 16 vCPUs (AMD EPYC).", "r²SCAN single point with independent-particle optics (8 atoms, 324 k-points, 76 bands, k·p interpolation between the k-points): 80 s on 4 vCPUs (Intel Xeon).", "r²SCAN single point with independent-particle optics (8 atoms, 324 k-points, 1 k-point for the optics, 16 empty bands): 28 s on 4 vCPUs (Intel Xeon).", "Together these used 9.1 vCPU-minutes."]}}